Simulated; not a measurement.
{"formula": "YGe", "space_group": "Cmcm", "property": "barrier to an atom's migration", "of": {"atom": "Ge", "mechanism": "vacancy", "path": "the easiest that leads in all three directions"}, "method": {"name": "r²SCAN in a supercell, on paths from nudged elastic bands in the learned potential PET-MAD", "program": "The DFT code, with UPET 0.3.1 and ASE 3.30 for the paths"}, "notes": ["The barrier is the least energy, above the lowest form of one isolated vacancy, at which the hops that were found join into one network in three directions. The energy to make the vacancy, its binding to other defects, and zero-point motion are left out.", "The supercell has 48 atoms and repeats every 10.7 Å, with the crystal's lattice held. The vacancy is neutral, since the crystal is a metal.", "The potential's own figures and the size corrections come from structures that the learned potential PET-MAD relaxed and DFT didn't. The potential was trained on r²SCAN.", "Each energy has its own size correction, for the strain between the defect and its periodic copies, which the potential finds in a cell of 288 atoms.", "The search follows a limited number of forms and hops, and can miss a lower path.", "Fixed settings of the search for hops, unless a run says otherwise: BFGS relaxes the defect's forms to 0.015 eV/Å or for 150 steps, whichever comes first. Each hop is first relaxed halfway along, in up to 5 of the roomiest ways past the atoms in between. Only hops that may bear on a barrier, and a few more, get a band, by one of those ways. Another way gets one only if its middle lies below that band's top, so a lower way can be missed. A band starts with 5 to 9 images between its ends, and has springs of 1 eV/Å² and the improved tangent. FIRE moves it to 0.3 eV/Å or for 25 steps, and then, with its top image climbing and looser limits for the others, to 0.04 eV/Å or for 80 steps. A band that passes a resting place is split there. A top image that hasn't settled is then moved on its own, by BFGS. A hop is given up if its ends relax to other places, if over 0.12 eV/Å is left on its top image, or if an atom jumps over 2.2 Å between images. In a larger cell BFGS relaxes each form and saddle to 0.01 eV/Å or for 110 steps, with a saddle kept from moving along its band. Any band still running 120 minutes into the search is stopped, and so is any relaxation at 180 minutes.", "Fixed settings of DFT's correction of a hop: it takes up to 10 quasi-Newton steps, which start from the potential's force constants and move no atom over 0.2 Å. They end once the next is predicted to change the energy by under 0.02 eV, or 0.06 after the last that is allowed, and that change is added. A saddle whose first forces reach 0.15 eV/Å (rms) is also tested by a step off it, if any step is left."], "caution": "Some of these results are doubtful; see the notes after them.", "structure": {"cell": {"a": 4.286, "b": 10.729, "c": 3.955}, "sites": [["Y", "4c", 0, 0.1384, 0.25], ["Ge", "4c", 0, 0.4152, 0.25]], "relaxed_in": "r²SCAN", "starting_structure": "a calculated one from the Materials Project"}, "values": {"barrier_in_all_three_directions_eV": 3.48, "hops_calculated_in_DFT": [{"between": "two Ge sites", "length_Å": 4.59, "saddle_above_the_lowest_form_eV": 3.48}], "neighbours_of_the_moving_atom": {"at_the_limiting_saddle": "2 Y at 2.54 Å, 4 more Y at 3.12 to 3.34 Å and 6 Ge at 3.73 to 3.90 Å", "nearest_other_atom_there": "Y at 4.41 Å", "nearest_Y_there_had_they_not_moved": "1.89 Å", "nearest_Y_when_it_is_on_its_lattice_site": "7 at 2.97 to 3.21 Å"}, "size_correction_in_the_barrier_eV": -0.17, "by_the_learned_potential_alone": {"barrier_in_all_three_directions_eV": 3.5, "energies_along_the_limiting_hop_without_size_correction_eV": [0.01, 0.5, 1.54, 2.66, 3.45, 3.68, 3.38, 2.54, 1.44, 0.45, 0.0], "limiting_hop_bows_by_Å": 0.0}}, "ground_state": {"method": "r²SCAN", "program": "dft", "energy_above_hull_meV_per_atom": 0, "magnetic_order": "none"}, "notes_on_the_results": {"notes": ["For the vacancy, DFT's energy is that of a structure which the potential relaxed and DFT didn't, since DFT's forces on it were already small. The path also needs 1 other kind of hop, with a lower saddle, which this calculation left to the potential. Only hops between Ge's own sites were tried, though in an alloy a path through another element's may be lower.", "On the potential's vacancy and saddle, r²SCAN found forces of 0.10 eV/Å (rms). Relaxing the saddle in r²SCAN moved atoms by up to 0.05 Å. That took 1 step for the saddle.", "Of 7 candidate hops, the potential has a finished band for 5. With no correction for the cell's size, it has the limiting hop's top at 3.68 eV. The lowest hops that this calculation left to the potential are one of 2.69 Å in the bc plane, with its top at 0.90 eV; one of 3.96 Å along c, at 2.82 eV; one of 4.29 Å along a, at 3.26 eV.", "The easiest path, which crosses the crystal along c, takes 0.79 eV, by a calculation that rests partly on structures which only the potential relaxed.", "The potential's own barrier is rough, as any over 3 eV is, since a potential learns few cells that are so squeezed.", "In the supercell the potential has 0.90 eV for the saddle that limits its own easiest path, and on the same structures, with no atom moved, a second potential, PET-OMat, has 0.70 eV."]}, "run_times": {"this_property": ["The learned potential PET-MAD, relaxations and nudged elastic bands for a vacancy's hops, then single points of the smaller cell in PET-OMat (47 atoms, at least 5 paths, minima and saddles relaxed again with 287 atoms): 7.3 min on 16 vCPUs (AMD EPYC).", "The learned potential PET-MAD, finite-difference Hessian to precondition DFT's steps, 2 runs (47 atoms): 37 to 54 s each on 4 vCPUs (AMD EPYC).", "r²SCAN single point, 3 runs (47 atoms, 48 k-points): 42 to 70 s each on 16 vCPUs (AMD EPYC), summing to 3.0 min.", "Together these used 2.9 vCPU-hours."]}}